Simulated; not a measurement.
{"formula": "Hf3Ni2RhGa3", "space_group": "P-62m", "property": "Bader charges", "method": {"name": "r²SCAN, with Bader's analysis of the density", "program": "our DFT code", "known_error": "In our tests on over 100 crystals, our DFT code's and VASP's mean charges of an element differed by 0.01 e in the median, and by about 0.3 e at most, in perchlorates, where our DFT code's match a calculation with all the electrons."}, "notes": ["A Bader charge is not an oxidation state: in a salt it's usually smaller, and in an alloy it also counts how the atoms share the space.", "Our own script averages the atoms' charges, and gives any maximum of the density on a bond between two like atoms of a non-metal or metalloid to those atoms.", "Electrons between the atoms, as in an electride, count as an atom's unless the density has a maximum there.", "The values leave out spin–orbit coupling."], "values": {"mean_charges_e": {"Hf": 1.62, "Ni": -1.35, "Rh": -1.27, "Ga": -0.3}, "mean_basin_volumes_Å3": {"Hf": 13.8, "Ni": 17.0, "Rh": 18.9, "Ga": 15.6}}, "structure": {"cell": {"a": 6.972, "c": 3.352}, "sites": [["Hf", "3f", 0.399, 0, 0], ["Ni", "2d", "1/3", "2/3", 0.5], ["Rh", "1a", 0, 0, 0], ["Ga", "3g", 0.7236, 0, 0.5]], "relaxed_in": "r²SCAN", "starting_structure": "a calculated one from the Open Quantum Materials Database"}, "ground_state": {"method": "r²SCAN", "program": "our DFT code", "energy_above_hull_meV_per_atom": 22, "magnetic_order": "none"}, "run_times": {"this_property": ["Our DFT code, r²SCAN single point with Bader charges (9 atoms, 735 k-points): 57 s on 4 vCPUs (AMD EPYC)."]}}